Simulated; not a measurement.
{"formula": "EuV2O2F8", "space_group": "P-1", "property": "band gap", "method": {"name": "HSE06, without phonons or spin–orbit coupling", "program": "dft", "known_error": "We have no test on trivalent europium, whose empty 4f level may set the gap, and in our tests on three chalcogenides of divalent europium, whose gaps start from 4f levels, HSE06 was 1 to 1.5 eV narrower than the measured gap."}, "notes": ["HSE06's band edges were sought on its k-mesh, at points where the ground state's bands lie at or near their edges, and where its own levels pointed to a narrower gap. So a place that symmetry doesn't fix is usually taken from those bands, and is only rough.", "HSE06 with spin–orbit coupling isn't set up here for magnets.", "Spin–orbit coupling, which is left out, splits a partly filled f shell, and may change this gap markedly.", "Coordinates of k are in the reciprocal axes of the conventional cell.", "The remaining notes are on the crystal's structure and ground state.", "r²SCAN can make the volume of a compound of divalent Eu 5% too small. It also binds trivalent Eu too weakly, by about 0.6 eV for each Eu atom beyond its usual error, in our test against measurement."], "caution": "Some of these results are doubtful; see the notes after them.", "structure": {"cell": {"a": 4.873, "b": 5.303, "c": 6.925, "alpha": 106.29, "beta": 106.17, "gamma": 90.6}, "sites": [["Eu", "1a", 0, 0, 0], ["V", "2i", 0.3472, 0.3504, 0.7339], ["O", "2i", 0.3688, 0.2787, 0.5055], ["F", "2i", 0.0157, 0.166, 0.7133], ["F", "2i", 0.1551, 0.6474, 0.7615], ["F", "2i", 0.3188, 0.4263, 0.0962], ["F", "2i", 0.4675, 0.9111, 0.1661]], "relaxed_in": "r²SCAN+rVV10", "starting_structure": "a guess, made by putting other elements into another crystal's structure, and relaxing or resizing it with learned potentials"}, "values": {"band_gap_eV": 0.17, "gap_type": "direct", "valence_top_at": "near k = (0.39, 0.26, −0.55)", "conduction_bottom_at": "near k = (0.39, 0.26, −0.55)", "least_direct_gap_eV": 0.17, "band_gap_with_spin_orbit_eV": null}, "ground_state": {"method": "r²SCAN+rVV10", "program": "dft", "energy_above_hull_meV_per_atom": 0, "band_gap_eV": 0.0, "magnetic_order": "ferromagnetic", "kind_of_order_is_decided_in_this_method": false}, "notes_on_the_results": {"notes": ["Both edges belong to the majority spin.", "The valence bands are as high at a point near k = (0.39, 0.3, −0.46), to within 0.01 eV.", "The conduction bands are as low at a point near k = (0.39, 0.22, −0.63), to within 0.01 eV.", "HSE06's state is the lower of two that were found with the d or f orbitals filled differently, by 3 meV per atom.", "The remaining notes are on the crystal's structure and ground state.", "The crystal's relaxation moved far from the starting structure.", "Its Eu has a moment of about 6 μB, which marks it as trivalent, or nearly so. The real trivalent ion has no moment in its ground state, since its orbital moment, which is left out here, cancels its spin. r²SCAN+rVV10 also puts its one empty majority-spin 4f level at or just above the Fermi level, which closes any real gap or makes it far too narrow.", "The magnetic order is undecided, since the lowest states are too close to rank with confidence.", "The ground state's Fermi level lies about 0.1 eV above a gap of about 0.4 eV, with 1 electron between them for every 13 atoms. r²SCAN puts europium's filled 4f states too high, which often closes a gap, and then makes its magnetic order unreliable. In that functional the crystal's electrons nearly fill whole bands, so the real one may well be a semiconductor.", "r²SCAN+rVV10 can choose the wrong magnetic order in a metal."]}, "run_times": {"this_property": ["HSE06 single point with band energies, 4 runs (13 atoms, 112 k-points, spin-polarised): from 1.8 min to 3.4 min (both of those: bands at 9 k-points) on 16 vCPUs, summing to 10 min.", "PBEsol+U single point (13 atoms, 18 k-points, spin-polarised): 20 s on 4 vCPUs (Intel Xeon).", "PBEsol+U search for the lowest filling of the orbitals (13 atoms, 18 k-points, spin-polarised, light settings): 2.9 min on 4 vCPUs (Intel Xeon).", "PBEsol+U single point (13 atoms, 18 k-points, spin-polarised): 16 s on 4 vCPUs (Intel Xeon).", "Together these used 2.9 vCPU-hours."]}}